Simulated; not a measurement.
{"formula": "RbMgZnCl5", "space_group": "C2/c", "property": "orbital make-up of the electronic states", "method": {"name": "r²SCAN+rVV10, with Löwdin's projections of the states", "program": "our DFT code", "known_error": "In our tests on 61 crystals, our DFT code and VASP agreed within 0.05 eV on a centre and 1 point on a share nine times in ten, but another choice of orbitals often changes a share by 10 to 60% of itself, and typically moves a centre by 0.1 eV, or by 0.3 for an early metal's d and 0.7 for a metal's p."}, "notes": ["Our DFT code projects the states on free atoms' orbitals, made orthogonal by Löwdin's method, and our own script averages over energy, so counts and shares are approximate.", "A shell's centre is the mean energy of the middle 80% of its filled states, over all its element's atoms, and its marks are the means around their 10% and 90% points. Its count includes its share of the bonds, so a formally empty shell has one too.", "In our tests against measurement (in arXiv:1505.05245 and arXiv:2007.11150), r²SCAN put the d states of Zn and Cd 1.6 to 3.2 eV too high.", "Energies are from the valence-band top, and states are counted down to −17 eV. A shell may have gaps between its marks, so its centre is a mean and needn't be a level. Weight in a distant band can pull a mark far out, and the centre too.", "The shares of the highest filled and the lowest empty state are means over any states that are degenerate with them. Those within 0.3 eV can differ, since a flatter band nearby can outweigh that state.", "These states are calculated without spin–orbit coupling, which would split Rb 4p.", "The remaining notes are on the crystal's structure and ground state.", "The gap of a halide in r²SCAN+rVV10 is typically 25 to 35% too narrow, by our tests."], "caution": "Some of these results are doubtful; see the notes after them.", "structure": {"cell": {"a": 8.598, "b": 11.468, "c": 9.04, "beta": 111.7}, "sites": [["Rb", "4e", 0, 0.3462, 0.25], ["Mg", "4a", 0, 0, 0], ["Zn", "4e", 0, 0.6895, 0.25], ["Cl", "4e", 0, 0.0679, 0.25], ["Cl", "8f", 0.1097, 0.2008, 0.6047], ["Cl", "8f", 0.1929, 0.423, 0.9388]], "relaxed_in": "r²SCAN+rVV10", "starting_structure": "a calculated one from the Alexandria database"}, "values": {"filled_shells": {"Rb 4p": {"electrons_per_atom": 6.0, "centre_eV": -8.08, "lower_mark_eV": -8.1, "upper_mark_eV": -8.1}, "Zn 3d": {"electrons_per_atom": 10.0, "centre_eV": -4.8, "lower_mark_eV": -5.0, "upper_mark_eV": -3.4}, "Cl 3p": {"electrons_per_atom": 5.7, "centre_eV": -1.23, "lower_mark_eV": -3.2, "upper_mark_eV": -0.3}}, "shares_within_0.3_eV_of_the_valence_band_top_percent": {"Cl 3p": 97, "Zn 3d": 2, "the rest": 1}, "shares_within_0.3_eV_of_the_conduction_band_bottom_percent": {"Cl 3p": 10, "the rest": 90}, "shares_of_the_highest_filled_state_percent": {"Cl 3p": 97, "Zn 3d": 3, "the rest": 1}, "shares_of_the_lowest_empty_state_percent": {"Cl 3p": 8, "the rest": 92}}, "ground_state": {"method": "r²SCAN+rVV10", "program": "our DFT code", "energy_above_hull_meV_per_atom": 17, "magnetic_order": "none"}, "notes_on_the_results": {"notes": ["The highest energy at which Rb 4p holds most of the states is −8.05 eV, and the next band begins 3.05 eV above that.", "The rest of the states lies in shells that aren't named, such as most elements' outer s, or in no orbital, as between the atoms. At the conduction-band bottom it is so large that the named shells are a poor description. Most metals' empty p shells aren't projected on, so their neighbours' counts and shares take in part of that weight."]}, "run_times": {"this_property": ["Our DFT code, r²SCAN+rVV10 single point with density of states (16 atoms, 48 k-points, 567-point k-mesh for the density of states): 41 s on 16 vCPUs (Intel Xeon)."]}}